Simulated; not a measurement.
{"formula": "MgSe", "space_group": "R3m", "property": "refractive index and optical absorption", "method": {"name": "r²SCAN+rVV10 by independent particles, moved to HSE06's gap, without excitons, local fields, phonons or spin–orbit coupling", "program": "dft", "known_error": "In our tests on 54 crystals with direct gaps over 1.2 eV, it missed the refractive index measured below the gap by 3% on average, while Abbe numbers were about a quarter too high, and absorption near the edge was often only half the measured."}, "notes": ["The onsets share the error of HSE06's gap. In our tests on 150 semiconductors to which it gave 1 to 4 eV, HSE06 missed the measured gap by 0.3 eV on average, and was up to about 1 eV too narrow in ionic ones.", "The remaining notes are on the crystal's structure and ground state.", "The gap in r²SCAN+rVV10 is typically 20 to 30% too narrow, by our tests."], "caution": "Some of these results are doubtful; see the notes after them.", "structure": {"cell": {"a": 4.202, "c": 30.66}, "sites": [["Mg", "3a", 0, 0, 0], ["Mg", "3a", 0, 0, 0.2218], ["Mg", "3a", 0, 0, 0.4443], ["Se", "3a", 0, 0, 0.0838], ["Se", "3a", 0, 0, 0.3058], ["Se", "3a", 0, 0, 0.5281]], "relaxed_in": "r²SCAN+rVV10", "starting_structure": "a calculated one from the Alexandria database"}, "values": {"refractive_index_at_long_wavelengths": 2.09, "electronic_permittivity": 4.36, "refractive_index_at_589_nm": 2.17, "refractive_index_at_589_nm_by_polarisation": {"across c": 2.16, "along c": 2.18}, "birefringence_at_long_wavelengths": 0.011, "birefringence_at_589_nm": 0.014, "abbe_number": 19, "onset_of_direct_absorption_at_1_per_μm_eV": 3.72, "onset_above_band_gap_eV": 0.05, "onset_of_direct_absorption_at_10_per_μm_eV": 4.83, "direct_absorption_at_589_nm_per_μm": 0, "efficiency_of_an_ideal_solar_cell_0.5_μm_thick_by_direct_absorption_percent": 0.5}, "measured": ["Measured on MgSe (rock-salt, Fm-3m): electronic permittivity 5.95.", "Measured on MgSe (rock salt, Fm-3m): electronic permittivity 5.9.", "Measured on MgSe (phase not stated): refractive index 2.44 (at 589 nm).", "Measured on MgSe (halite type, Fm-3m): refractive index 2.48 (at 589 nm).", "Measured on MgSe (phase not stated): refractive index 2.42 (at 589 nm).", "Measured on MgSe (rock salt, Fm-3m): refractive index 2.44 (at 589 nm).", "Measured on MgSe (phase not stated): refractive index 2.48 (at 589 nm)."], "ground_state": {"method": "r²SCAN+rVV10", "program": "dft", "energy_above_hull_meV_per_atom": 20, "magnetic_order": "none"}, "notes_on_the_results": {"notes": ["Every transition is moved up by 0.35 eV, which makes the least direct gap 3.68 eV, as in HSE06. That is also its band gap.", "The transition across r²SCAN+rVV10's least direct gap, at Γ, is allowed: its Kane energy 2|p|²/m is 4.31 eV, as a mean over polarisations (0.00 across c and 13 along c). Another strong transition lies only 0.04 eV higher, and isn't counted.", "The polarisations' onsets lie close together: their spread, from where one reaches 1 per μm to where all do, is 0.04 eV.", "Up to 11 eV, the mean ε₂, smoothed, has peaks of 10 at 6.3 eV and 7.9 at 8.3 eV.", "Spin–orbit coupling, which is left out, narrows the least direct gap by 0.13 eV, and may move the onsets by as much.", "The remaining notes are on the crystal's structure and ground state.", "The crystal lies 20 meV per atom above another structure of this formula, a measured one (COD 9008673) in space group Fm-3m."]}, "run_times": {"this_property": ["HSE06 single point with band energies (6 atoms, 49 k-points, bands at 2 k-points): 13 s on 16 vCPUs (AMD EPYC).", "r²SCAN+rVV10 single point with independent-particle optics, 2 runs (6 atoms, 121 k-points): 16 s (1 k-point for the optics, 13 empty bands) and 91 s (29 empty bands) on 4 vCPUs (AMD EPYC).", "Together these used 11 vCPU-minutes."]}}